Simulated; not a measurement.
{"formula": "Zr2V2SnSi", "space_group": "P4mm", "property": "Mössbauer parameters", "of": {"nucleus": "119Sn"}, "method": {"name": "r²SCAN", "program": "dft", "known_error": "In our tests its isomer shifts missed 27 measured ones by 0.12 mm/s on average, and its splittings were typically a quarter off, and too large for tin(II)."}, "notes": ["The parameters are for atoms at rest. Velocities are for the γ ray of 23.87 keV. The splitting has the sign of eQVzz, for the excited level's tabulated quadrupole moment Q of −132 mb (Stone, IAEA, INDC(NDS)-0833, 2021).", "The hyperfine field rests on the calculated magnetic order, leaves out its orbital and dipolar parts, and isn't given as a value. At Sb in Pd₂MnSb it was 15% too large (Phys. Rev. C 13, OSTI 7362589).", "The isomer shift is against CaSnO₃ or SnO₂, from the density at the nucleus by a straight line that is fitted to the measured shifts of 27 sites. How well it ranks similar crystals hasn't been tested.", "Spin–orbit coupling is left out, which can move the gradients at and beside Sn. In our tests it moved some heavy elements' by next to nothing, and Bi's in Bi₂Se₃ by over half.", "The gradients are those of the magnetic state, whose order, uneven filling of the orbitals or slight distortion can give a site a gradient or an asymmetry that the structure's symmetry forbids."], "caution": "The crystal's structure or ground state is in some doubt; see the notes after the results.", "values": {"sites": {"Sn": {"isomer_shift_mm_per_s": 1.69, "quadrupole_splitting_mm_per_s": 0.04, "Vzz_1e21_V_per_m2": -0.42, "asymmetry": 0, "Vzz_axis": "along c (towards a neighbouring Zr)", "contact_hyperfine_field_T": null}}}, "structure": {"cell": {"a": 3.793, "c": 7.563}, "sites": [["Zr", "1a", 0, 0, 0], ["Zr", "1b", 0.5, 0.5, 0.2665], ["V", "2c", 0.5, 0, 0.6657], ["Sn", "1a", 0, 0, 0.4015], ["Si", "1b", 0.5, 0.5, 0.898]], "relaxed_in": "r²SCAN", "starting_structure": "a calculated one from the Open Quantum Materials Database"}, "ground_state": {"method": "r²SCAN", "program": "dft", "energy_above_hull_meV_per_atom": 70, "magnetic_order": "antiferromagnetic"}, "notes_on_the_results": {"notes": ["At Sn the calculation gives a contact hyperfine field of zero.", "By Löwdin's projections, Sn's valence shell holds 1.32 s and 3.28 p electrons, of which the p orbital along the axis of Vzz holds 1.13 electrons, and the two across it 1.08 each on average. These counts move charge from anions to cations, so they compare only between sites with like neighbours, and to about 0.03 electron. In our tests an imbalance of under 0.2 electron followed the gradient poorly. In a few test crystals an s electron was worth about +3.6 mm/s of shift, and a p electron −0.4.", "The remaining notes are on the crystal's structure and ground state.", "Only some starts reach its moments, and DFT often gives such a metal moments that the real one lacks, so this one's may not be real."]}, "run_times": {"this_property": ["r²SCAN single point with electric field gradients, 2 runs (12 atoms, spin-polarised): 27 s (392 k-points) and 39 s (864 k-points) on 16 vCPUs (AMD EPYC).", "r²SCAN single point (12 atoms, 392 k-points, spin-polarised): 29 s on 16 vCPUs (AMD EPYC).", "Together these used 25 vCPU-minutes."]}}